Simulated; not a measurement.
{"formula": "CaPdCuP2", "space_group": "I-4m2", "property": "plasma frequency and Fermi velocity", "method": {"name": "r²SCAN", "program": "The DFT code and BoltzTraP2 26.3.1", "known_error": "In our tests on 28 metals, its plasma frequencies missed the measured ones by 13% in the median and were mostly too high, most of all in the magnets Fe and FeSn, at 1.7 and 2.6 times the measured."}, "notes": ["BoltzTraP2 interpolated the bands from 264 irreducible k-points. The sums over the Fermi surface are at 300 K, without spin–orbit coupling. The plasma frequency is Drude's, unscreened. All electrons are taken to have one mean free path λ, which isn't calculated. Correlations that make electrons heavier are left out."], "values": {"plasma_frequency_eV": 4.53, "rms_fermi_velocity_1e5_m_per_s": 7.86, "resistivity_times_mean_free_path_1e-16_ohm_m2": 18.8, "lowest_plasma_frequency_eV": 4.45, "highest_plasma_frequency_eV": 4.7, "resistivity_times_mean_free_path_along_best_axis_1e-16_ohm_m2": 17.8, "resistivity_times_mean_free_path_along_worst_axis_1e-16_ohm_m2": 19.4}, "structure": {"cell": {"a": 4.043, "c": 9.82}, "sites": [["Ca", "2a", 0, 0, 0], ["Pd", "2c", 0, 0.5, 0.25], ["Cu", "2d", 0, 0.5, 0.75], ["P", "4e", 0, 0, 0.3872]], "relaxed_in": "r²SCAN", "starting_structure": "a calculated one from the Alexandria database"}, "ground_state": {"method": "r²SCAN", "program": "dft", "energy_above_hull_meV_per_atom": 5, "magnetic_order": "none"}, "notes_on_the_results": {"notes": ["The plasma frequency is 4.45 eV in the ab plane and 4.70 along c, with a root mean square of 4.53. On their own k-mesh, these sums have 0.20 states per eV and atom at the Fermi level.", "The resistivity times λ is 19.4 × 10⁻¹⁶ Ω m² in the ab plane and 17.8 along c, with a harmonic mean of 18.8."]}, "run_times": {"this_property": ["r²SCAN single point with band energies, 3 runs (5 atoms, 576 k-points): from 12 s (bands at 89 k-points) to 21 s (bands at 320 k-points) on 4 vCPUs (AMD EPYC), summing to 52 s.", "BoltzTraP2, band interpolation and Boltzmann transport, 2 runs (5 atoms, 3 bands): 12 s (89 irreducible k-points) and 16 s (264 irreducible k-points) on 4 vCPUs (Intel Xeon).", "Together these used 5.3 vCPU-minutes."]}}